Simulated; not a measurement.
{"formula": "KCoF3", "space_group": "Pm-3m", "property": "the optical frequencies, with the atoms that move in each", "method": {"name": "lattice dynamics at Γ, starting from the crystal as relaxed in r²SCAN", "program": "our DFT code", "run_in": "r²SCAN", "as_run": ["Our DFT code calculated the vibrations at Γ from displacements in r²SCAN, for the relaxed crystal, in its magnetic order and averaged over that order's domains."], "in_general": "The harmonic frequencies at the zone centre of the primitive cell are calculated in the ground state's own method and magnetic order, for a metal or an insulator. They leave out the longitudinal shift, anharmonicity and the rest of the zone, so they can't show that a crystal is stable. Against 15 or more crystals' measurements, r²SCAN's and HSE06's highest frequency was typically 2 or 3% off, more if soft. Our DFT code gives the force constants, or VASP the forces on displaced atoms, from which our own scripts take them. The scripts impose the crystal's symmetry and the acoustic sum rule, and find the modes."}, "notes": ["Our DFT code calculated the vibrations at Γ from displacements in r²SCAN, for the relaxed crystal, in its magnetic order and averaged over that order's domains."], "structure": {"cell": {"a": 4.051}, "sites": [["K", "1a", 0, 0, 0], ["Co", "1b", 0.5, 0.5, 0.5], ["F", "3c", 0, 0.5, 0.5]], "relaxed_in": "r²SCAN", "starting_structure": "a measured one from the Crystallography Open Database"}, "values": {"lowest_optical_vibration_at_Γ_in_cm⁻¹": 131, "highest_vibration_at_Γ_without_the_longitudinal_shift_in_cm⁻¹": 438}, "notes_on_the_results": {"notes": ["Optical vibrations at Γ in cm⁻¹, each with the element that has the largest share of its kinetic energy: 131 (×3, 75% K), 171 (×3, 100% F), 219 (×3, 66% F), 438 (×3, 84% F). In a polar crystal these are the transverse frequencies.", "Each element's frequency in cm⁻¹, if one of its atoms moved in every primitive cell, all in step, with the other atoms held, as a root mean square over sites and directions: K 113, Co 220 and F 274. The root mean square of all the frequencies at Γ, with the three acoustic ones as zero, is 239 cm⁻¹."]}, "run_times": {"this_calculation": ["Our DFT code, r²SCAN finite-difference Γ-point phonons with their ground state (10 atoms, 5×5×5 k-mesh, spin-polarised): 2.6 min on 16 vCPUs (AMD EPYC)."]}}